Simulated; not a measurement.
{"formula": "C12H8CdN2O5", "space_group": "P-1", "property": "effective masses", "method": {"name": "r²SCAN+rVV10 without spin–orbit coupling or phonons, as the bare bands' conductivity masses, averaged over each edge's carriers at 300 K", "program": "The DFT code and BoltzTraP2 26.3.1"}, "notes": ["A carrier's mass is the harmonic mean over directions.", "The distance to the next band is the least at one k-point, among the states within 0.1 eV of the edge.", "Coordinates of k are in the reciprocal axes of the conventional cell.", "The remaining notes are on the crystal's structure and ground state.", "The gap in r²SCAN+rVV10 is typically 20 to 30% too narrow, by our tests."], "caution": "Some of these results are doubtful; see the notes after them.", "structure": {"cell": {"a": 6.651, "b": 9.28, "c": 9.384, "alpha": 105.09, "beta": 92.57, "gamma": 101.57}, "sites": [["N", "2i", 0.2307, 0.2056, 0.345], ["N", "2i", 0.243, 0.9587, 0.1183], ["H", "2i", 0.1223, 0.3969, 0.7941], ["H", "2i", 0.2072, 0.2954, 0.566], ["H", "2i", 0.2253, 0.5614, 0.5443], ["H", "2i", 0.2391, 0.7284, 0.0412], ["H", "2i", 0.2412, 0.2062, 0.9119], ["H", "2i", 0.2578, 0.7301, 0.7794], ["H", "2i", 0.297, 0.3945, 0.0826], ["H", "2i", 0.3548, 0.3978, 0.808], ["Cd", "2i", 0.2415, 0.9687, 0.3723], ["C", "2i", 0.2238, 0.3224, 0.4612], ["C", "2i", 0.2351, 0.4691, 0.4485], ["C", "2i", 0.242, 0.833, 0.0096], ["C", "2i", 0.2446, 0.1004, 0.9396], ["C", "2i", 0.2464, 0.0917, 0.0854], ["C", "2i", 0.2517, 0.2283, 0.2104], ["C", "2i", 0.2514, 0.8342, 0.8626], ["C", "2i", 0.252, 0.9709, 0.8274], ["C", "2i", 0.2604, 0.981, 0.6714], ["C", "2i", 0.2638, 0.4951, 0.3107], ["C", "2i", 0.2748, 0.3739, 0.19], ["C", "2i", 0.2871, 0.6539, 0.2947], ["O", "2i", 0.1425, 0.0518, 0.6233], ["O", "2i", 0.1307, 0.7129, 0.3188], ["O", "2i", 0.2521, 0.4524, 0.8529], ["O", "2i", 0.384, 0.9162, 0.5933], ["O", "2i", 0.4545, 0.7182, 0.2624]], "relaxed_in": "r²SCAN+rVV10", "starting_structure": "a measured one from the Crystallography Open Database"}, "values": {"electron_mass_mₑ": 3.2, "electron_masses_by_direction_mₑ": {"at 6° from [1−1−1]": 1.6, "at 20° from [110]": 4.4, "at 21° from [101]": 13}, "electron_density_of_states_mass_mₑ": 4.1, "effective_density_of_conduction_states_at_300_K_per_cm3": 2.1e+20, "conduction_bottom_at": "Γ", "distance_to_the_next_conduction_band_eV": 0.47, "hole_mass_mₑ": 7.0, "hole_masses_by_direction_mₑ": {"at 6° from the normal to the bc plane": 4.0, "at 6° from [011]": 6.8, "at 7° from [01−1]": 35}, "hole_density_of_states_mass_mₑ": 8.0, "effective_density_of_valence_states_at_300_K_per_cm3": 5.6e+20, "valence_top_at": "zone-boundary point k = (0.5, 0, −0.5)", "distance_to_the_next_valence_band_eV": 0.04}, "ground_state": {"method": "r²SCAN+rVV10", "program": "dft", "energy_above_hull_meV_per_atom": 183, "magnetic_order": "none"}, "notes_on_the_results": {"on_the_method": {"known_error": "We have no test on bands as narrow as its electrons' and holes', whose masses depend strongly on the functional, and whose real carriers often hop as small polarons."}}, "run_times": {"this_property": ["r²SCAN+rVV10 single point with band energies, 6 runs (56 atoms, 24 k-points): from 12 s (bands at 1 k-point) to 59 s (bands at 320 k-points) on 16 vCPUs (AMD EPYC), summing to 4.2 min.", "BoltzTraP2, band interpolation and Boltzmann transport (56 atoms, 9 bands, 599 irreducible k-points): 11 s on 4 vCPUs (AMD EPYC).", "Together these used 68 vCPU-minutes."]}}